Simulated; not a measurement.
{"formula": "AlPO4", "space_group": "I-4", "property": "Seebeck coefficient against doping and temperature", "of": {"carriers": "electrons"}, "method": {"name": "Boltzmann equation at a constant relaxation time, on HSE06's bands with spin–orbit coupling, as our own script fitted them to its levels and r²SCAN's", "program": "The DFT code and BoltzTraP2 26.3.1", "known_error": "In our only tests with gaps over 1 eV in r²SCAN, on three oxides and TiCoSb, whose gaps reach 2.2 eV, it fell short of all 14 measured coefficients, typically by a third."}, "notes": ["BoltzTraP2 interpolated the bands from 109 k-points that symmetry leaves distinct, and misses further points near the edges by about 1 meV.", "Each mass is that of one parabolic band with as many electrons and the same conductivity or Seebeck coefficient.", "The values without an axis are for grains of all orientations side by side.", "While one sign of carrier conducts, the coefficient depends on how the relaxation time changes with energy, and not on its length. The second set of values has scattering in proportion to the density of states, which in doped crystals missed measurements by more, nearly always falling short, and sometimes had the wrong sign.", "The highest power factor is sought among the dopings of 10¹⁷ to 10²¹ per cm³ that give the coefficient the carriers' own sign, and leave the Fermi level within 0.5 eV of the gap.", "Doping only moves the Fermi level in the static crystal's bands, which is crude at 10²¹ per cm³. Phonon drag and polarons are left out, and whether the crystal can be so doped or so heated isn't calculated.", "The remaining notes are on the crystal's structure and ground state.", "A real form can lie above another if it is made at high pressure or temperature. DFT can also misrank two forms, as r²SCAN puts rutile above anatase, and hcp Co above bcc.", "The gap in r²SCAN is typically 20 to 30% too narrow, by our tests."], "caution": "Some of these results are doubtful; see the notes after them.", "structure": {"cell": {"a": 5.003, "c": 7.388}, "sites": [["Al", "2a", 0, 0, 0], ["P", "2c", 0, 0.5, 0.25], ["O", "8g", 0.0995, 0.2696, 0.1323]], "relaxed_in": "r²SCAN", "starting_structure": "a calculated one from the Materials Project"}, "values": {"net_doping_per_cm3": [1e+18, 1e+19, 1e+20, 1e+21], "seebeck_coefficient_microvolt_per_K": {"300 K": [-419, -227, -76, null], "600 K": [-509, -313, -135, null], "900 K": [-562, -365, -178, null]}, "seebeck_coefficient_with_scattering_by_density_of_states_microvolt_per_K": {"300 K": [-370, -184, -51, null], "600 K": [-461, -267, -99, null], "900 K": [-514, -318, -137, null]}, "seebeck_coefficient_by_axis_microvolt_per_K": {"a": {"300 K": [-419, -227, -76, null], "600 K": [-509, -313, -135, null], "900 K": [-562, -365, -179, null]}, "c": {"300 K": [-419, -227, -76, null], "600 K": [-509, -313, -135, null], "900 K": [-562, -365, -178, null]}}, "conductivity_over_relaxation_time_1e18_per_ohm_m_s": {"300 K": [0.05, 0.5, 4.9, null], "600 K": [0.049, 0.49, 4.8, null], "900 K": [0.048, 0.48, 4.7, null]}, "conductivity_over_relaxation_time_by_axis_1e18_per_ohm_m_s": {"a": {"300 K": [0.05, 0.5, 4.9, null], "600 K": [0.049, 0.49, 4.8, null], "900 K": [0.048, 0.48, 4.7, null]}, "c": {"300 K": [0.05, 0.5, 4.8, null], "600 K": [0.049, 0.49, 4.8, null], "900 K": [0.048, 0.48, 4.7, null]}}, "fermi_level_above_the_conduction_band_bottom_eV": {"300 K": [-0.06, 0.01, 0.13, null], "600 K": [-0.18, -0.05, 0.12, null], "900 K": [-0.31, -0.13, 0.09, null]}, "conductivity_mass_in_electron_masses": {"300 K": [0.57, 0.57, 0.58, null], "600 K": [0.58, 0.58, 0.59, null], "900 K": [0.59, 0.59, 0.59, null]}, "seebeck_mass_in_electron_masses": {"300 K": [0.56, 0.56, 0.56, null], "600 K": [0.56, 0.56, 0.57, null], "900 K": [0.57, 0.57, 0.57, null]}, "highest_power_factor_over_relaxation_time_1e10_W_per_m_K2_s": {"300 K": 3.1, "600 K": 8.8, "900 K": 16}, "doping_at_that_power_factor_per_cm3": {"300 K": 4e+19, "600 K": 1e+20, "900 K": 2e+20}, "seebeck_coefficient_at_that_power_factor_microvolt_per_K": {"300 K": -129, "600 K": -132, "900 K": -131}, "gap_of_these_bands_eV": 7.63}, "ground_state": {"method": "r²SCAN", "program": "dft", "energy_above_hull_meV_per_atom": 7, "magnetic_order": "none"}, "notes_on_the_results": {"notes": ["The bands are r²SCAN's, corrected by a fit to HSE06's own levels at 62 k-points. Near the edges the fit misses a point that is left out of it by about 1 meV, on average.", "The bands have a gap of 7.63 eV, against a gap of 6.49 eV in r²SCAN with spin–orbit coupling.", "Within 0.3 eV of their bottom, the conduction bands have minima at Γ (one valley).", "A null Seebeck coefficient at one doping is where the Fermi level would lie over 0.5 eV beyond the gap, which wasn't calculated.", "The remaining notes are on the crystal's structure and ground state.", "The crystal lies 7 meV per atom above another structure of this formula, a measured one (COD 9010367) in space group P3_121."]}, "run_times": {"this_property": ["r²SCAN+SOC single point with band energies, 2 runs (6 atoms, 5×5×5 k-mesh): 8 s (bands at 67 k-points) and 9 s (bands at 45 k-points) on 16 vCPUs (AMD EPYC).", "r²SCAN+SOC single point with band energies, 2 runs (6 atoms, 5×5×5 k-mesh): 7 s (bands at 14 k-points) and 10 s (bands at 21 k-points) on 4 vCPUs (AMD EPYC).", "Gaussian-process model of a hybrid's correction to the bands, 3 runs: 1 to 2 s each on 4 vCPUs (AMD EPYC), summing to 4 s.", "HSE06+SOC single point with band energies, 2 runs (6 atoms, 4×4×4 k-mesh, light settings): 20 s (bands at 20 k-points) and 26 s (bands at 28 k-points) on 16 vCPUs (AMD EPYC).", "BoltzTraP2, band interpolation and Boltzmann transport (6 atoms, 8 bands, 109 irreducible k-points): 9 s on 4 vCPUs (AMD EPYC).", "BoltzTraP2, band interpolation and search for valleys (6 atoms, 8 bands, 109 irreducible k-points): 4 s on 4 vCPUs (AMD EPYC).", "Together these used 19 vCPU-minutes."]}}